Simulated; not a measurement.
{"formula": "Li3RhH4", "space_group": "Cmcm", "property": "orbital make-up of the electronic states", "method": {"name": "r²SCAN, with Löwdin's projections of the states", "program": "our DFT code", "known_error": "In our tests on 61 crystals, our DFT code and VASP agreed within 0.05 eV on a centre and 1 point on a share nine times in ten, but another choice of orbitals often changes a share by 10 to 60% of itself, and typically moves a centre by 0.1 eV, or by 0.3 for an early metal's d and 0.7 for a metal's p."}, "notes": ["Our DFT code projects the states on free atoms' orbitals, made orthogonal by Löwdin's method, and our own script averages over energy, so counts and shares are approximate.", "A shell's centre is the mean energy of the middle 80% of its filled states, over all its element's atoms, and its marks are the means around their 10% and 90% points. Its count includes its share of the bonds, so a formally empty shell has one too.", "Energies are from the valence-band top, and states are counted down to −12 eV. A shell may have gaps between its marks, so its centre is a mean and needn't be a level. Weight in a distant band can pull a mark far out, and the centre too.", "The shares of the highest filled and the lowest empty state are means over any states that are degenerate with them. Those within 0.3 eV can differ, since a flatter band nearby can outweigh that state."], "caution": "Some of these results are doubtful; see the notes after them.", "structure": {"cell": {"a": 3.743, "b": 8.901, "c": 8.793}, "sites": [["Li", "4c", 0, 0.0099, 0.25], ["Li", "8f", 0, 0.3373, 0.0699], ["Rh", "4c", 0, 0.7015, 0.25], ["H", "8f", 0, 0.1691, 0.6132], ["H", "8f", 0, 0.4362, 0.6232]], "relaxed_in": "r²SCAN", "starting_structure": "a calculated one from the Materials Project"}, "values": {"filled_shells": {"Rh 4d": {"electrons_per_atom": 8.7, "centre_eV": -2.11, "lower_mark_eV": -5.4, "upper_mark_eV": -1.2}, "H 1s": {"electrons_per_atom": 1.3, "centre_eV": -4.54, "lower_mark_eV": -6.7, "upper_mark_eV": -2.8}}, "shares_within_0.3_eV_of_the_valence_band_top_percent": {"Rh 4d": 77, "H 1s": 5, "the rest": 18}, "shares_within_0.3_eV_of_the_conduction_band_bottom_percent": {"Rh 4d": 9, "H 1s": 6, "the rest": 86}, "shares_of_the_highest_filled_state_percent": {"Rh 4d": 82, "H 1s": 6, "the rest": 12}, "shares_of_the_lowest_empty_state_percent": {"Rh 4d": 1, "H 1s": 1, "the rest": 97}}, "ground_state": {"method": "r²SCAN", "program": "our DFT code", "energy_above_hull_meV_per_atom": 0, "magnetic_order": "none"}, "notes_on_the_results": {"notes": ["The rest of the states lies in shells that aren't named, such as most elements' outer s, or in no orbital, as between the atoms. At the conduction-band bottom it is so large that the named shells are a poor description. Most metals' empty p shells aren't projected on, so their neighbours' counts and shares take in part of that weight.", "The remaining notes are on the crystal's structure and ground state.", "At its size, the gap in r²SCAN is typically 20 to 40% too narrow, by our tests, and can be under half the real one."]}, "run_times": {"this_property": ["Our DFT code, r²SCAN single point with density of states (16 atoms, 324 k-points, 1,792-point k-mesh for the density of states): 13 s on 16 vCPUs (AMD EPYC)."]}}